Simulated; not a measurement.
{"formula": "EuB3O6", "space_group": "C2/c", "property": "dielectric response", "method": {"name": "PBEsol+U (U = 8.8 eV on Eu) perturbation theory, at 0 K, in its magnetic order", "program": "dft", "known_error": "In our tests of PBEsol on magnetic insulators, nearly all with a U, the electronic permittivity was typically 17% above the measured one (17 crystals, whose mean errors ran from 5 to 40%), and the static one typically 15% off, mostly too high, and at worst by about 43% (19, many measured at room temperature)."}, "notes": ["The indices and the reflectance, at normal incidence, hold well below the gap and above the vibrations, and the polarisability is by Clausius and Mossotti's relation. A single permittivity is a mean over directions, and the single index and the reflectance follow from the mean electronic permittivity. The principal indices are listed lowest first, and the birefringence is their spread.", "Tensors have x along a and y in the plane of a and b, and a Born tensor is that of the atom at its site's listed position, with a row for each direction of the field. An element's sites are numbered in the structure's order.", "The listed frequencies are harmonic, at Γ and transverse, with each degenerate set given once. Stability away from Γ wasn't calculated.", "The remaining notes are on the crystal's structure and ground state.", "r²SCAN puts Eu's filled 4f levels too high, which narrows the gap of a compound of divalent Eu or closes it, and its volume can be 5% too small. It also binds trivalent Eu too weakly, by about 0.6 eV for each Eu atom beyond its usual error, in our test against measurement.", "Beside the open 4f shell of trivalent Ce, Eu or Yb, the gap in r²SCAN usually opens at the 4f levels, and was 4 to 8 times too narrow in our tests on five oxides.", "r²SCAN can choose the wrong magnetic order, or give one to a crystal that really has none."], "caution": "The crystal's structure or ground state is in some doubt; see the notes after the results.", "values": {"static_permittivity": 9.83, "electronic_permittivity": 3.44, "ionic_permittivity": 6.4, "refractive_index": 1.85, "principal_refractive_indices": [1.796, 1.878, 1.887], "birefringence": 0.091, "reflectance_below_the_gap": 0.09, "electronic_polarisability_Å3_per_formula_unit": 10.5, "static_permittivity_tensor": [[10.6, 0, 0.89], [0, 9.51, 0], [0.89, 0, 9.35]], "electronic_permittivity_tensor": [[3.36, 0, 0.15], [0, 3.56, 0], [0.15, 0, 3.39]], "born_charges_e": [{"site": "Eu", "mean": 4.08, "tensor": [[4.11, 0, 0.13], [0, 3.98, 0], [0.18, 0, 4.15]]}, {"site": "B1", "mean": 2.61, "tensor": [[2.54, 0, 0.1], [0, 2.53, 0], [0.08, 0, 2.76]]}, {"site": "B2", "mean": 2.33, "tensor": [[1.98, 0.51, 0.8], [0.48, 3.07, -0.38], [0.78, -0.36, 1.92]]}, {"site": "O1", "mean": -1.86, "tensor": [[-1.74, -0.68, -0.17], [-0.77, -1.95, -0.58], [-0.2, -0.6, -1.88]]}, {"site": "O2", "mean": -1.89, "tensor": [[-1.96, 0.44, -0.34], [0.43, -1.78, 0.37], [-0.29, 0.33, -1.92]]}, {"site": "O3", "mean": -1.92, "tensor": [[-1.61, 0.03, -0.41], [0.03, -2.59, -0.59], [-0.42, -0.62, -1.57]]}], "infrared_active_frequencies_cm-1": [144, 174, 177, 189, 193, 233, 289, 295, 329, 358, 482, 496, 563, 587, 596, 639, 721, 756, 799, 877, 948, 1044, 1100, 1156, 1279, 1378, 1401], "permittivity_that_each_adds": [0.94, 0.68, 1.21, 1.0, 0.67, 0.11, 0.03, 0.05, 0.04, 0.03, 0.01, 0.17, 0.04, 0.11, 0.0, 0.09, 0.0, 0.03, 0.09, 0.21, 0.18, 0.16, 0.05, 0.25, 0.0, 0.03, 0.21], "other_optical_frequencies_cm-1": [99, 100, 118, 134, 168, 174, 202, 204, 252, 253, 350, 353, 435, 503, 513, 527, 533, 613, 645, 726, 736, 797, 932, 933, 1070, 1094, 1178, 1198, 1408, 1417], "highest_polar_longitudinal_frequency_cm-1": 1547}, "structure": {"cell": {"a": 9.807, "b": 8.146, "c": 6.275, "beta": 126.86}, "sites": [["Eu", "4e", 0, 0.2147, 0.25], ["B", "4e", 0, 0.7717, 0.25], ["B", "8f", 0.2326, 0.4339, 0.0935], ["O", "8f", 0.1005, 0.323, 0.9946], ["O", "8f", 0.1027, 0.1219, 0.7062], ["O", "8f", 0.2146, 0.4102, 0.5159]], "relaxed_in": "r²SCAN", "starting_structure": "a measured one from the Crystallography Open Database"}, "ground_state": {"method": "r²SCAN", "program": "dft", "energy_above_hull_meV_per_atom": 19, "magnetic_order": "ferromagnetic", "kind_of_order_is_decided_in_this_method": false}, "notes_on_the_results": {"notes": ["In r²SCAN the gap is under 0.3 eV, so the crystal was relaxed again in PBEsol+U, with a U of 8.8 eV on Eu. These results are for that crystal, and the structure that is given is the one from which it began. The new cell is 2.1% smaller, and its gap on the k-mesh is 2.36 eV.", "Of the 6.40 that the ions add to the mean permittivity, 1.21 comes from the vibration at 177 cm⁻¹ (kinetic energy 48% O, 39% Eu and 13% B), 1.00 from that at 189 cm⁻¹ (81% O and 15% Eu) and 0.94 from that at 144 cm⁻¹ (52% O, 36% Eu and 12% B). The polar vibrations' mean frequency, weighted by what each adds and taken over inverse squares, is 200 cm⁻¹.", "The lowest optical vibration's kinetic energy is 54% Eu and 42% O, and the highest one's 71% B and 28% O.", "The structure's symmetry forbids piezoelectricity.", "The remaining notes are on the crystal's structure and ground state.", "Its Eu has a moment of about 6 μB, which marks it as trivalent, or nearly so. The real trivalent ion has no moment in its ground state, since its orbital moment, which is left out here, cancels its spin. r²SCAN also puts its one empty majority-spin 4f level at or just above the Fermi level, which closes any real gap or makes it far too narrow.", "The magnetic order is undecided, since the lowest states are too close to rank with confidence."]}, "run_times": {"this_property": ["PBEsol+U single point, 4 runs (20 atoms, spin-polarised): from 11 s (3×3×3 k-mesh, light settings) to 21 s (45 k-points) on 4 vCPUs (AMD EPYC), summing to 62 s.", "PBEsol+U single point (20 atoms, 6×6×6 k-mesh, spin-polarised): 28 s on 16 vCPUs (AMD EPYC).", "PBEsol+U search for the lowest filling of the orbitals, 2 runs (20 atoms, 16 k-points, spin-polarised, light settings): 12 to 73 s each on 4 vCPUs (AMD EPYC).", "PBEsol+U relaxation (20 atoms, 45 k-points, spin-polarised, 8 steps): 17 s on 16 vCPUs (AMD EPYC).", "PBEsol+U single point with band energies, 3 runs (20 atoms, 6×6×6 k-mesh, spin-polarised): from 13 s (bands at 24 k-points) to 21 s (bands at 118 k-points) on 16 vCPUs (AMD EPYC), summing to 50 s.", "PBEsol+U DFPT Γ-point phonons, permittivity and Born charges with their ground state (20 atoms, 80 k-points, 96-point k-mesh for the field's response in a reduced basis, spin-polarised): 23 min on 16 vCPUs (AMD EPYC).", "Together these used 6.7 vCPU-hours."]}}